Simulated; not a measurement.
{"material": "amorphous Si₃₈Ge₃₁Se₃₁", "nominal_atomic_percent": {"Ge": 31.0, "Se": 31.0, "Si": 38.0}, "how_its_cells_were_made": "A learned potential (a NEP) cooled 6 melts of about 100 atoms (starting temperature 1200 K) at 0.7 K/ps, under 0.3 GPa, and another, PET-MAD, annealed them. VASP, in r²SCAN+rVV10 without spin, then relaxed each glass's atoms and volume at 0 K. The melts were cooled under a load, which was chosen to bring six trial glasses near their measured densities. So fast a quench leaves more disorder than a real glass has, and the composition may really crystallise or unmix.", "cell": "Number 1 of 6. One cell's values scatter about the glass's.", "atoms_in_the_cell": {"Ge": 31, "Se": 31, "Si": 38}, "structure": {"method": "A learned potential's quench, last relaxed in r²SCAN+rVV10 by our DFT code.", "cubic_cell_side_angstrom": 13.365, "positions_angstrom": {"Ge": [[0.27, 12.78, 4.58], [10.0, 0.96, 8.31], [6.89, 10.24, 8.16], [1.39, 1.2, 8.26], [0.07, 12.35, 8.41], [1.82, 12.43, 12.87], [7.7, 3.57, 8.9], [0.02, 9.19, 11.14], [11.97, 1.54, 11.84], [10.56, 10.2, 7.9], [9.9, 3.6, 1.04], [9.52, 13.33, 0.71], [4.57, 5.98, 10.41], [8.89, 3.01, 3.21], [2.56, 8.79, 4.7], [10.17, 11.29, 10.09], [2.01, 9.96, 12.44], [11.07, 4.28, 9.72], [2.15, 0.37, 5.95], [6.46, 9.14, 4.84], [8.98, 0.15, 10.41], [3.04, 4.02, 10.08], [0.99, 5.34, 9.48], [3.47, 7.96, 9.41], [6.17, 1.69, 8.49], [9.6, 1.82, 12.41], [8.95, 2.83, 6.9], [3.41, 2.19, 4.81], [12.86, 12.73, 12.34], [12.71, 8.62, 7.71], [3.76, 2.2, 8.49]], "Se": [[11.95, 12.48, 1.27], [3.63, 11.56, 9.38], [12.87, 5.97, 1.7], [0.15, 10.45, 4.95], [4.21, 6.02, 2.63], [3.95, 3.73, 6.59], [11.49, 9.16, 1.35], [12.76, 5.05, 11.4], [1.98, 3.56, 3.38], [4.73, 9.9, 3.08], [6.23, 0.22, 2.68], [1.37, 6.55, 5.77], [4.83, 7.37, 5.82], [9.54, 10.34, 4.07], [3.93, 12.12, 5.82], [8.72, 8.87, 7.11], [7.91, 12.6, 6.18], [6.46, 11.64, 13.16], [10.41, 7.07, 9.69], [2.38, 6.39, 12.78], [12.04, 1.92, 9.5], [10.64, 6.15, 5.03], [2.77, 0.65, 11.3], [6.65, 3.84, 3.4], [2.47, 13.05, 1.7], [1.16, 8.58, 2.54], [3.94, 2.95, 0.42], [6.68, 5.83, 8.73], [6.64, 13.32, 10.06], [0.14, 3.05, 6.59], [7.49, 7.13, 3.77]], "Si": [[5.81, 1.88, 4.25], [5.84, 5.93, 12.49], [8.67, 11.11, 0.12], [10.19, 3.86, 5.09], [2.39, 2.79, 12.12], [6.24, 7.98, 0.17], [13.36, 2.5, 3.0], [11.19, 8.17, 11.71], [0.08, 3.19, 12.66], [12.65, 4.81, 7.84], [8.12, 6.99, 10.27], [12.56, 6.61, 6.34], [0.37, 0.25, 2.4], [8.06, 7.68, 1.69], [11.46, 0.13, 5.23], [4.83, 8.78, 7.61], [11.28, 7.05, 0.4], [9.32, 9.69, 1.86], [12.53, 11.33, 10.42], [0.85, 10.42, 7.15], [8.49, 0.62, 2.8], [11.3, 12.52, 7.32], [3.25, 10.5, 7.32], [4.56, 8.13, 1.73], [11.99, 2.42, 4.95], [4.1, 5.22, 0.5], [7.1, 1.39, 6.23], [0.97, 7.78, 9.39], [12.33, 3.78, 1.31], [5.92, 9.69, 12.01], [9.27, 5.92, 0.66], [9.38, 9.75, 11.68], [8.11, 5.51, 12.06], [9.0, 3.68, 10.9], [9.41, 12.62, 4.4], [2.49, 8.37, 0.78], [3.81, 9.79, 10.89], [7.47, 9.24, 10.35]]}}, "density": {"method": "The volume that VASP's r²SCAN+rVV10 gave after the learned potential's quench.", "known_error": "It was about 4% under the measured density in 32 chalcogenide glasses and films.", "g_per_cm3": 4.01}, "thermal_conductivity": {"method": "Calculated by the harmonic theory of Allen and Feldman, in r²SCAN+rVV10 without spin, by our plane-wave PAW DFT code. That relaxed the cell's atoms again at its volume, to 0.003 eV/Å, and found its force constants by perturbation theory, at 300 eV and Γ. They were interpolated to 4×4×4 wavevectors. The long-ranged forces of the Born charges are left out in this cell, where the filled and empty levels at that k-point, which may be a defect's, lie within 0.5 eV, and the levels there are smeared by 0.05 eV. A mode's diffusivity sums its couplings to the others by the heat flux, and we gave that sum's delta function a Gaussian's standard deviation of 0.6 meV, which is four spacings of the lower half of the modes. The modes have Bose–Einstein statistics, and the structure is frozen at every temperature. Anharmonicity, the long free paths of sound waves, any electrons' heat and a film's interfaces are left out.", "known_error": "It usually reads low, and it failed its check on changes. For about 35 chalcogenide glasses and films at room temperature, it gave a median of about 0.75 of the measured value, and 0.6 to 1.15 for eight in ten. Most bulk selenides read about 0.7, as did Ge₂Sb₂Te₅, the best-measured film, while one laboratory's films and two Te-rich glasses mostly read high. It followed the changes among bulk Ge–Ga–Se glasses, but among like tellurides it did worse than assuming none. Other temperatures are unchecked, and many such glasses soften or crystallise below 600 K.", "at_300_k_w_per_m_k": 0.269, "along_x_y_and_z_at_300_k_w_per_m_k": [0.282, 0.272, 0.254], "by_temperature_w_per_m_k": {"100 K": 0.223, "150 K": 0.248, "200 K": 0.259, "250 K": 0.266, "300 K": 0.269, "400 K": 0.273, "500 K": 0.275, "600 K": 0.276}}, "run_times": ["r²SCAN+rVV10 relaxation, perturbation theory and Allen–Feldman sums in our DFT code (100 atoms): 868 s on 16 vCPUs (Intel Xeon)."]}